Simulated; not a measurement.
{"formula": "NaCdPO4", "space_group": "Pnma", "property": "phonon spectrum", "method": {"name": "harmonic phonons by finite displacements in r²SCAN", "program": "The DFT code for the forces and phonopy 4.13 for the interpolation, with our own scripts for the force constants and sums", "known_error": "In our tests of r²SCAN on insulators without moments, the highest optical frequency at Γ, without any longitudinal shift, was typically 1.3% from the measured one (91 crystals) and the entropy at 298 K 1.2% (62), with nine in ten within about 6 and 4%, but one soft polar mode was 30% too low."}, "notes": ["The force constants are from frozen waves at 8 distinct wavevectors, on a superlattice that is at least 10 Å across.", "The LO–TO splitting is from Born charges and ε∞ found by perturbation theory with r²SCAN.", "The optical frequencies at Γ are without the shift of the longitudinal modes.", "The sums over the modes are given whether or not the crystal survives to each temperature, and leave out anharmonicity and thermal expansion.", "An instability between the calculated wavevectors could be missed, as could a weak one to a uniform strain.", "The Debye temperature is that of a Debye spectrum with the same mean frequency, and can lie far from the usual one, which rests on the sound waves.", "The dispersion's lines are in the reciprocal axes of the conventional cell, and run from Γ up to the wave that doubles the primitive cell. A point with * is interpolated, which is least sure for the lowest branches, and can make a real mode imaginary. At ζ = 0 the longitudinal modes have their shift for that direction.", "Wavevectors q are in the reciprocal axes of the conventional cell.", "The remaining notes are on the crystal's structure and ground state.", "The gap in r²SCAN is typically 20 to 30% too narrow, by our tests."], "structure": {"cell": {"a": 10.86, "b": 6.512, "c": 5.042}, "sites": [["Na", "4a", 0, 0, 0], ["Cd", "4c", 0.2149, 0.25, 0.4825], ["P", "4c", 0.3975, 0.25, 0.9302], ["O", "4c", 0.0306, 0.25, 0.677], ["O", "4c", 0.3946, 0.25, 0.234], ["O", "8d", 0.1698, 0.5615, 0.3065]], "relaxed_in": "r²SCAN", "starting_structure": "a calculated one from the Materials Project"}, "values": {"has_imaginary_modes": false, "highest_frequency_cm-1": 1131, "optical_frequencies_at_gamma_cm-1": [68, 72, 77, 103, 105, 108, 114, 114, 117, 117, 121, 130, 135, 140, 143, 144, 149, 158, 174, 174, 174, 180, 189, 189, 201, 201, 205, 209, 211, 228, 233, 234, 246, 251, 257, 259, 267, 274, 280, 281, 286, 295, 299, 310, 314, 394, 406, 412, 421, 450, 451, 472, 484, 529, 530, 555, 559, 561, 561, 562, 574, 600, 604, 606, 613, 928, 930, 933, 935, 936, 939, 973, 980, 992, 1007, 1015, 1036, 1043, 1059, 1064, 1113], "highest_longitudinal_frequency_at_gamma_cm-1": 1131, "frequencies_at_zone_boundary_cm-1": {"q = (1/2, 0, 0)": [42, 42, 48, 48, 79, 79, 90, 90, 101, 101, 118, 118, 123, 123, 131, 131, 138, 138, 157, 157, 166, 166, 175, 175, 184, 184, 191, 191, 206, 206, 217, 217, 228, 228, 251, 251, 253, 253, 273, 273, 281, 281, 289, 289, 297, 297, 314, 314, 399, 399, 418, 418, 450, 450, 478, 478, 530, 530, 560, 560, 561, 561, 572, 572, 602, 602, 614, 614, 930, 930, 935, 935, 936, 936, 977, 977, 999, 999, 1041, 1041, 1059, 1059, 1113, 1113], "q = (0, 1/2, 0)": [69, 69, 71, 71, 90, 90, 90, 90, 99, 99, 119, 119, 144, 144, 149, 149, 153, 153, 159, 159, 164, 164, 165, 165, 184, 184, 190, 190, 214, 214, 216, 216, 226, 226, 226, 226, 235, 235, 271, 271, 272, 272, 280, 280, 306, 306, 318, 318, 407, 407, 410, 410, 461, 461, 468, 468, 541, 541, 550, 550, 565, 565, 567, 567, 606, 606, 608, 608, 930, 930, 931, 931, 954, 954, 986, 986, 1025, 1025, 1035, 1035, 1055, 1055, 1073, 1073], "q = (0, 0, 1/2)": [69, 69, 84, 84, 84, 84, 89, 89, 91, 91, 103, 103, 130, 130, 132, 132, 157, 157, 158, 158, 172, 172, 175, 175, 192, 192, 192, 192, 194, 194, 200, 200, 226, 226, 228, 228, 249, 249, 255, 255, 266, 266, 277, 277, 299, 299, 321, 321, 406, 406, 426, 426, 464, 464, 491, 491, 529, 529, 553, 553, 558, 558, 558, 558, 605, 605, 616, 616, 929, 929, 935, 935, 953, 953, 957, 957, 998, 998, 1035, 1035, 1081, 1081, 1107, 1107], "q = (1/2, 1/2, 0)": [72, 72, 72, 72, 83, 83, 83, 83, 119, 119, 119, 119, 145, 145, 145, 145, 157, 157, 157, 157, 161, 161, 161, 161, 188, 188, 188, 188, 210, 210, 210, 210, 221, 221, 221, 221, 260, 260, 260, 260, 279, 279, 279, 279, 312, 312, 312, 312, 409, 409, 409, 409, 465, 465, 465, 465, 544, 544, 544, 544, 567, 567, 567, 567, 607, 607, 607, 607, 931, 931, 931, 931, 964, 964, 964, 964, 1033, 1033, 1033, 1033, 1065, 1065, 1065, 1065], "q = (1/2, 0, 1/2)": [72, 72, 75, 75, 81, 81, 85, 85, 90, 90, 118, 118, 126, 126, 134, 134, 156, 156, 156, 156, 175, 175, 176, 176, 192, 192, 192, 192, 193, 193, 208, 208, 221, 221, 228, 228, 249, 249, 257, 257, 266, 266, 270, 270, 299, 299, 322, 322, 407, 407, 426, 426, 467, 467, 489, 489, 529, 529, 554, 554, 558, 558, 558, 558, 606, 606, 615, 615, 929, 929, 936, 936, 953, 953, 957, 957, 1006, 1006, 1027, 1027, 1080, 1080, 1109, 1109], "q = (1/2, 1/2, 1/2)": [76, 76, 76, 76, 101, 101, 101, 101, 123, 123, 123, 123, 143, 143, 143, 143, 152, 152, 152, 152, 172, 172, 172, 172, 188, 188, 188, 188, 191, 191, 191, 191, 225, 225, 225, 225, 240, 240, 240, 240, 286, 286, 286, 286, 299, 299, 299, 299, 418, 418, 418, 418, 477, 477, 477, 477, 542, 542, 542, 542, 559, 559, 559, 559, 609, 609, 609, 609, 931, 931, 931, 931, 966, 966, 966, 966, 1017, 1017, 1017, 1017, 1091, 1091, 1091, 1091], "q = (0, 1/2, 1/2)": [83, 83, 84, 84, 100, 100, 108, 108, 111, 111, 125, 125, 131, 131, 139, 139, 148, 148, 159, 159, 173, 173, 177, 177, 183, 183, 186, 186, 191, 191, 193, 193, 226, 226, 228, 228, 232, 232, 253, 253, 278, 278, 293, 293, 294, 294, 302, 302, 418, 418, 419, 419, 475, 475, 479, 479, 539, 539, 545, 545, 558, 558, 560, 560, 606, 606, 611, 611, 931, 931, 932, 932, 963, 963, 968, 968, 1005, 1005, 1032, 1032, 1084, 1084, 1095, 1095]}, "dispersion_cm-1": {"(ζ, 0, 0)": {"ζ = 0": [0, 0, 0, 68, 72, 77, 103, 105, 108, 113, 114, 117, 118, 122, 130, 135, 140, 143, 144, 149, 158, 174, 174, 179, 180, 189, 189, 201, 201, 205, 211, 219, 228, 233, 246, 251, 257, 259, 262, 274, 281, 281, 286, 293, 295, 299, 314, 315, 394, 406, 412, 421, 450, 451, 472, 484, 529, 530, 559, 561, 561, 562, 569, 574, 600, 604, 613, 614, 929, 930, 933, 935, 936, 939, 973, 980, 992, 1007, 1036, 1043, 1059, 1061, 1113, 1113], "ζ = 1/4*": [22, 25, 39, 58, 69, 80, 101, 102, 103, 109, 115, 118, 121, 122, 127, 133, 134, 146, 153, 153, 159, 172, 175, 177, 181, 187, 190, 196, 203, 207, 213, 218, 228, 231, 247, 251, 256, 256, 267, 276, 279, 284, 285, 292, 296, 298, 314, 314, 395, 403, 415, 420, 450, 451, 474, 483, 529, 530, 559, 561, 561, 562, 570, 573, 601, 603, 613, 614, 929, 930, 934, 935, 936, 938, 975, 979, 994, 1004, 1038, 1043, 1059, 1060, 1113, 1113], "ζ = 1/2": [42, 42, 48, 48, 79, 79, 90, 90, 101, 101, 118, 118, 123, 123, 131, 131, 138, 138, 157, 157, 166, 166, 175, 175, 184, 184, 191, 191, 206, 206, 217, 217, 228, 228, 251, 251, 253, 253, 273, 273, 281, 281, 289, 289, 297, 297, 314, 314, 399, 399, 418, 418, 450, 450, 478, 478, 530, 530, 560, 560, 561, 561, 572, 572, 602, 602, 614, 614, 930, 930, 935, 935, 936, 936, 977, 977, 999, 999, 1041, 1041, 1059, 1059, 1113, 1113]}, "(0, ζ, 0)": {"ζ = 0": [0, 0, 0, 68, 72, 77, 103, 105, 108, 114, 115, 117, 117, 121, 130, 135, 140, 143, 149, 153, 158, 173, 174, 179, 189, 189, 189, 201, 205, 207, 209, 211, 228, 233, 234, 246, 251, 257, 259, 267, 278, 281, 281, 286, 295, 310, 314, 331, 394, 406, 412, 422, 450, 451, 472, 484, 529, 549, 555, 559, 561, 561, 562, 574, 600, 604, 606, 613, 928, 930, 935, 936, 939, 973, 980, 992, 1007, 1015, 1035, 1036, 1043, 1059, 1064, 1113], "ζ = 1/4*": [36, 37, 70, 77, 81, 81, 94, 96, 101, 105, 113, 120, 128, 135, 141, 143, 149, 152, 156, 157, 162, 162, 168, 169, 177, 191, 195, 198, 207, 210, 213, 216, 227, 228, 232, 232, 242, 251, 259, 275, 275, 275, 280, 289, 298, 311, 312, 326, 398, 408, 412, 417, 454, 456, 469, 479, 531, 549, 553, 553, 563, 564, 564, 572, 603, 605, 606, 612, 928, 929, 933, 934, 946, 964, 982, 989, 1018, 1023, 1031, 1036, 1048, 1059, 1061, 1099], "ζ = 1/2": [69, 69, 71, 71, 90, 90, 90, 90, 99, 99, 119, 119, 144, 144, 149, 149, 153, 153, 159, 159, 164, 164, 165, 165, 184, 184, 190, 190, 214, 214, 216, 216, 226, 226, 226, 226, 235, 235, 271, 271, 272, 272, 280, 280, 306, 306, 318, 318, 407, 407, 410, 410, 461, 461, 468, 468, 541, 541, 550, 550, 565, 565, 567, 567, 606, 606, 608, 608, 930, 930, 931, 931, 954, 954, 986, 986, 1025, 1025, 1035, 1035, 1055, 1055, 1073, 1073]}, "(0, 0, ζ)": {"ζ = 0": [0, 0, 0, 68, 72, 77, 103, 105, 108, 113, 114, 117, 117, 121, 130, 135, 143, 144, 148, 149, 162, 173, 174, 174, 179, 189, 189, 201, 201, 205, 209, 217, 228, 234, 246, 251, 251, 257, 259, 267, 274, 281, 286, 289, 295, 299, 310, 347, 394, 406, 412, 421, 450, 451, 474, 484, 529, 530, 555, 560, 561, 561, 562, 574, 604, 606, 613, 623, 928, 931, 933, 935, 936, 939, 973, 980, 992, 1007, 1015, 1043, 1059, 1064, 1099, 1131], "ζ = 1/4*": [47, 52, 65, 72, 76, 83, 97, 98, 100, 102, 103, 111, 120, 128, 129, 147, 152, 159, 161, 163, 164, 166, 166, 168, 180, 187, 193, 195, 197, 199, 205, 209, 223, 224, 238, 243, 248, 257, 261, 265, 266, 270, 281, 285, 291, 302, 317, 335, 400, 407, 419, 424, 457, 459, 482, 488, 529, 530, 554, 557, 559, 560, 562, 562, 601, 607, 614, 623, 929, 930, 935, 936, 939, 944, 967, 973, 994, 1003, 1020, 1049, 1069, 1083, 1087, 1123], "ζ = 1/2": [69, 69, 84, 84, 84, 84, 89, 89, 91, 91, 103, 103, 130, 130, 132, 132, 157, 157, 158, 158, 172, 172, 175, 175, 192, 192, 192, 192, 194, 194, 200, 200, 226, 226, 228, 228, 249, 249, 255, 255, 266, 266, 277, 277, 299, 299, 321, 321, 406, 406, 426, 426, 464, 464, 491, 491, 529, 529, 553, 553, 558, 558, 558, 558, 605, 605, 616, 616, 929, 929, 935, 935, 953, 953, 957, 957, 998, 998, 1035, 1035, 1081, 1081, 1107, 1107]}}, "density_of_states": {"bin_width_cm-1": 100, "percent_of_modes": [10, 25, 19, 4, 9, 10, 5, 0, 0, 10, 8, 1]}, "mean_frequency_cm-1": 418, "mean_frequency_by_element_cm-1": {"Na": 203, "Cd": 129, "P": 631, "O": 491}, "debye_temperature_of_the_mean_frequency_K": 802, "widest_gap_cm-1": 305, "branch_groups": [{"branches": 48, "range_cm-1": [0, 347], "kinetic_energy_percent": {"O": 42, "Cd": 25, "Na": 25}}, {"branches": 4, "range_cm-1": [394, 426], "kinetic_energy_percent": {"O": 98}}, {"branches": 4, "range_cm-1": [450, 492], "kinetic_energy_percent": {"O": 98}}, {"branches": 8, "range_cm-1": [529, 574], "kinetic_energy_percent": {"O": 76, "P": 23}}, {"branches": 4, "range_cm-1": [600, 623], "kinetic_energy_percent": {"O": 80, "P": 19}}, {"branches": 16, "range_cm-1": [928, 1131], "kinetic_energy_percent": {"O": 68, "P": 32}}], "zero_point_energy_meV_per_atom": 77.8, "vibrational_free_energy_meV_per_atom": {"50 K": 78, "100 K": 76, "200 K": 66, "298 K": 49, "600 K": -38, "1000 K": -206}, "vibrational_entropy_J_per_K_mol_atoms": {"50 K": 1.5, "100 K": 5.6, "200 K": 13.6, "298 K": 20.0, "600 K": 34.2, "1000 K": 46.0}, "isochoric_heat_capacity_J_per_K_mol_atoms": {"50 K": 3.4, "100 K": 8.6, "200 K": 14.5, "298 K": 17.8, "600 K": 22.2, "1000 K": 23.8}, "isochoric_specific_heat_at_298_K_J_per_g_K": 0.54, "mean_on_site_force_constant_N_per_m": {"Na": 64, "Cd": 143, "P": 978, "O": 317}, "rms_displacement_along_one_axis_at_298_K_Å": {"Na": 0.117, "Cd": 0.085, "P": 0.075, "O": 0.098}, "rms_displacement_along_one_axis_at_0_K_Å": {"Na": 0.065, "Cd": 0.038, "P": 0.041, "O": 0.059}, "rms_displacement_by_axis_at_298_K_Å": {"Na": {"a": 0.135, "b": 0.111, "c": 0.103}, "Cd": {"a": 0.081, "b": 0.084, "c": 0.09}, "P": {"a": 0.076, "b": 0.077, "c": 0.071}, "O": {"a": 0.101, "b": 0.101, "c": 0.091}}}, "ground_state": {"method": "r²SCAN", "program": "dft", "energy_above_hull_meV_per_atom": 0, "magnetic_order": "none"}, "notes_on_the_results": {"notes": ["The zone's boundary is listed only where a wave doubles the cell. The softest mode there has 53% of its kinetic energy on Cd, 25% on O, 12% on P and 10% on Na, and moves the atoms mostly along b."]}, "run_times": {"this_property": ["r²SCAN single point (28 atoms, 32 k-points): 19 s on 4 vCPUs (AMD EPYC).", "r²SCAN single point, 114 runs: from 7 s (28 atoms, 32 k-points) to 26 s (56 atoms, 16 k-points) on 16 vCPUs, summing to 30 min.", "r²SCAN DFPT permittivity and Born charges with their ground state (28 atoms, 36 k-points, further k-points of its own for the field's response): 31 s on 16 vCPUs (AMD EPYC).", "phonopy, phonon spectrum and thermal properties from given force constants (28 atoms): 10 s on 4 vCPUs (Intel Xeon).", "phonopy, phonon density of states from given force constants (28 atoms): 2 s on 4 vCPUs (Intel Xeon).", "phonopy, phonon dispersion from given force constants (28 atoms): 2 s on 4 vCPUs (Intel Xeon).", "Together these used 8.2 vCPU-hours."]}}